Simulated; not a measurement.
{"formula": "Ba4CaCu2V4F28", "space_group": "C2", "property": "Bader charges", "method": {"name": "r²SCAN+U (U = 1 eV on V), with Bader's analysis of the density", "program": "our DFT code", "known_error": "In our tests on over 100 crystals, our DFT code's and VASP's mean charges of an element differed by 0.01 e in the median, and by about 0.3 e at most, in perchlorates, where our DFT code's match a calculation with all the electrons."}, "notes": ["Sites are numbered by element in the order of the structure's list, and are given only where an element's atoms differ by 0.05 e or more.", "A Bader charge is not an oxidation state: in a salt it's usually smaller, and in an alloy it also counts how the atoms share the space.", "Our own script averages the atoms' charges, and gives any maximum of the density on a bond between two like atoms of a non-metal or metalloid to those atoms.", "The remaining notes are on the crystal's structure and ground state.", "r²SCAN+U can choose the wrong magnetic order, or give one to a crystal that really has none."], "caution": "The crystal's structure or ground state is in some doubt; see the notes after the results.", "structure": {"cell": {"a": 13.881, "b": 5.339, "c": 14.839, "beta": 92.15}, "sites": [["Ba", "4c", 0.1841, 0, 0.371], ["Ba", "4c", 0.1871, 0.1314, 0.8724], ["Ca", "2a", 0, 0.6378, 0], ["Cu", "4c", 0.0072, 0.5559, 0.2527], ["V", "4c", 0.1219, 0.0295, 0.6288], ["V", "4c", 0.1227, 0.0803, 0.1235], ["F", "4c", 0.0037, 0.1158, 0.5948], ["F", "4c", 0.0068, -0.0137, 0.9058], ["F", "4c", 0.0488, 0.4958, 0.8632], ["F", "4c", 0.068, 0.6229, 0.3618], ["F", "4c", 0.0866, 0.2594, 0.2347], ["F", "4c", 0.0753, 0.8569, 0.7315], ["F", "4c", 0.1214, 0.3544, 0.0398], ["F", "4c", 0.1408, 0.7481, 0.5641], ["F", "4c", 0.1413, 0.7927, 0.2003], ["F", "4c", 0.1324, 0.3237, 0.7025], ["F", "4c", 0.16, 0.8561, 0.0233], ["F", "4c", 0.1799, 0.2082, 0.537], ["F", "4c", 0.2432, 0.9709, 0.6811], ["F", "4c", 0.2453, 0.6491, 0.8483]], "relaxed_in": "r²SCAN+U (U = 1 eV on V)", "starting_structure": "a calculated one from the Materials Project"}, "values": {"mean_charges_e": {"Ba": 1.77, "Ca": 1.71, "Cu": 1.4, "V": 2.27, "F": -0.74}, "charges_of_unlike_sites_e": {"V1": 2.43, "V2": 2.11, "F1": -0.62, "F2": -0.77, "F3": -0.77, "F4": -0.73, "F5": -0.75, "F6": -0.71, "F7": -0.78, "F8": -0.66, "F9": -0.78, "F10": -0.75, "F11": -0.8, "F12": -0.72, "F13": -0.71, "F14": -0.77}, "mean_basin_volumes_Å3": {"Ba": 23.5, "Ca": 11.3, "Cu": 9.5, "V": 7.1, "F": 14.0}}, "ground_state": {"method": "r²SCAN+U", "program": "our DFT code", "energy_above_hull_meV_per_atom": 23, "magnetic_order": "ferrimagnetic", "kind_of_order_is_decided_in_this_method": false}, "notes_on_the_results": {"notes": ["The remaining notes are on the crystal's structure and ground state.", "The crystal's relaxation moved far from the starting structure.", "The magnetic order is undecided, since the lowest states are too close to rank with confidence.", "The crystal has moments on Cu, which has no U, and in our tests on such compounds the gap in r²SCAN+U was typically a third of HSE06's."]}, "run_times": {"this_property": ["Our DFT code, r²SCAN+U single point with Bader charges (39 atoms, 80 k-points, spin-polarised): 5.5 min on 16 vCPUs (AMD EPYC)."]}}